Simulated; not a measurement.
{"formula": "ScMg3Au2", "space_group": "Pmc2_1", "property": "surface energy and work function", "of": {"face": "(0 0 1)", "terminations": ["half a plane of Mg, with Sc at 0.45 Å beneath it as cut", "half a plane of Mg, with Mg at 0.73 Å and Au at 1.37 Å beneath it as cut"]}, "method": {"name": "r²SCAN on a slab", "program": "dft", "known_error": "In our r²SCAN tests, work functions were 0.2 eV too low on average and up to 0.7 (37 faces of 16 crystals), and five elements' mean surface energies within 21% of measurement; compounds' are untested."}, "notes": ["The surface stress is rough: in our test on one face of a metal, it went from 0.8 to 1.9 N/m with the mesh and the thickness.", "The cut leaves half of one plane on each side, and a face that ends in a whole plane can have very different values.", "The cut breaks 16.6 Mg–Mg (3.07 to 3.52 Å), 12.4 Mg–Au (2.73 to 3.12 Å), 8.3 Sc–Mg (3.21 to 3.33 Å), 5.5 Sc–Au (2.86 Å) and 2.8 Sc–Sc (3.48 Å) bonds per nm², for the two new faces together.", "The slab's two sides differ, so its energy and stress are their means, and any pair of numbers is in the order of the terminations.", "The slab is bare and stoichiometric. A learned potential (PET-OMat) chose its cut and starting positions, from which r²SCAN relaxed it, with its middle held. A reconstruction may have been missed, and no other thickness was tried.", "The values leave out spin–orbit coupling."], "structure": {"cell": {"a": 4.343, "b": 8.328, "c": 6.561}, "sites": [["Sc", "2a", 0, 0.0701, 0], ["Mg", "2a", 0, 0.3117, 0.3805], ["Mg", "2b", 0.5, 0.1985, 0.6796], ["Mg", "2b", 0.5, 0.4238, 0.0682], ["Au", "2a", 0, 0.3715, 0.7896], ["Au", "2b", 0.5, 0.1171, 0.277]], "relaxed_in": "r²SCAN", "starting_structure": "a calculated one from the Alexandria database", "slab": {"atoms": 48, "thickness_A": 13.1, "surface_cell": {"a": 8.33, "b": 8.69, "gamma": 90.0}}}, "values": {"mean_surface_energy_J_per_m2": 1.06, "work_function_eV": [3.24, 3.54], "mean_tensile_surface_stress_averaged_over_directions_N_per_m": 1.3, "outer_atoms_move_out_from_slab_middle_A": [{"Mg": -0.27}, {"Mg": -0.5}]}, "ground_state": {"method": "r²SCAN", "program": "dft", "energy_above_hull_meV_per_atom": 8, "magnetic_order": "none"}, "notes_on_the_results": {"notes": ["Another cut of this face gives 1.05 J/m², as the mean of its two sides."]}, "run_times": {"this_property": ["The learned potential PET-OMat, first guess at the structure, which DFT may not use (12 atoms): 15 s on 4 vCPUs (Intel Xeon).", "The learned potential PET-OMat, screening and relaxations of candidate slabs, 3 runs (at most 112 atoms): from 60 s (1 face) to 4.4 min (13 faces) on 16 vCPUs (AMD EPYC), summing to 6.5 min.", "r²SCAN relaxation in a fixed cell, 5 runs (cell with vacuum): from 34 s (24 atoms, 54 k-points, 4 steps) to 2.0 min (48 atoms, 18 k-points, 5 steps) on 16 vCPUs, summing to 5.3 min.", "r²SCAN single point, 7 runs: from 14 s (12 atoms, 936 k-points) to 96 s (48 atoms, 39 k-points, cell with vacuum) on 16 vCPUs, summing to 4.3 min.", "r²SCAN single point (48 atoms, 49 k-points, cell with vacuum): 5 s on one H100 GPU.", "r²SCAN single point, 2 runs: 84 s (12 atoms, 1,014 k-points) and 2.0 min (24 atoms, 78 k-points, cell with vacuum) on 4 vCPUs (Intel Xeon 6975P-C).", "Together these used 4.5 vCPU-hours and 5 s of an H100.", "These runs were for 5 cuts of its faces together."]}}